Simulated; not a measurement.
{"formula": "MnSb2F12", "space_group": "P-1", "property": "relaxed structure and formation energy", "method": {"name": "r²SCAN+U+rVV10 (U = 1.7 eV on Mn)", "program": "dft", "known_error": "On oxides and halides with a U in our tests, it missed measured formation enthalpies by 0.03 eV per atom and volumes by 2% on average; but in 131 F-rich crystals, r²SCAN+rVV10, mostly without a U, made every volume smaller than the measured one, by 6% on average. Its competing phases and elements may have used any of our builds. Put on one zero, their energies agreed within 0.13 meV per atom in nine of ten, but about one magnetic run in fifty ended in another state."}, "notes": ["A learned potential took the relaxation's first steps, and DFT finished it. No distortion of lower symmetry was looked for, except any that an order of spins or orbitals brings, so the crystal may be unstable against one.", "The values with spin–orbit coupling rest on a further run, with no atom moved and the spins started along c. All the others leave it out.", "The hull is built from a list of measured and predicted phases of these elements, in the same method. Most of those were relaxed by a learned potential and then loosely by DFT, which in a few left the potential's cell as it was.", "The energies of the metals with a U, and of O₂, F₂ and Cl₂, each have a shift that is fitted to measured formation enthalpies.", "In our tests on fluorides of Cr and Co, the method favoured the metal's higher valence by about 0.2 eV per metal atom, which bears on the energy above the hull.", "A label such as F1 counts that element's sites, in the structure's order.", "The formation energy is relative to Mn's fitted energy, rhombohedral Sb and F₂'s fitted energy.", "Our list of phases has no other structure of this formula, so none was compared.", "Its gap is called direct or indirect in the zone of the magnetic cell, which is twice as large as the crystal's primitive cell and folds its bands.", "In our tests on five chlorides and bromides, the gap in r²SCAN with a U was up to 1.5 eV too narrow. We have tested no fluoride, whose gap may be several eV too narrow.", "r²SCAN+U+rVV10 can choose the wrong magnetic order, or give one to a crystal that really has none."], "structure": {"cell": {"a": 4.988, "b": 5.497, "c": 8.547, "alpha": 74.42, "beta": 89.86, "gamma": 63.13}, "sites": [["Mn", "1a", 0, 0, 0], ["Sb", "2i", 0.2569, 0.5153, 0.7292], ["F", "2i", 0.0337, 0.2583, 0.4536], ["F", "2i", -0.0037, 0.7292, 0.8657], ["F", "2i", 0.0651, 0.2728, 0.7939], ["F", "2i", 0.4473, 0.7432, 0.7125], ["F", "2i", 0.4737, 0.7334, 0.0646], ["F", "2i", 0.4651, 0.7369, 0.3706]], "relaxed_in": "r²SCAN+U+rVV10 (U = 1.7 eV on Mn)", "before_relaxation": {"source": "a measured one from the Crystallography Open Database", "space_group": "P-1", "cell": {"a": 5.173, "b": 5.549, "c": 8.882, "alpha": 73.98, "beta": 89.17, "gamma": 62.54}, "sites": [["Mn", "1a", 0, 0, 0], ["Sb", "2i", 0.2686, 0.5075, 0.7374], ["F", "2i", 0.019, 0.2717, 0.4325], ["F", "2i", 0.0285, 0.7211, 0.869], ["F", "2i", 0.0896, 0.268, 0.8096], ["F", "2i", 0.45, 0.7351, 0.7097], ["F", "2i", 0.458, 0.7364, 0.0706], ["F", "2i", 0.475, 0.7397, 0.3626]]}}, "values": {"formation_energy_eV_per_atom": -2.592, "energy_above_hull_meV_per_atom": 0, "band_gap_eV": 3.5, "gap_is_direct": true, "least_direct_gap_eV": 3.5, "density_g_per_cm3": 4.38, "volume_Å3_per_atom": 13.29, "magnetic_order": "antiferromagnetic", "kind_of_order_is_decided_in_this_method": true, "net_moment_μB_per_formula_unit": 0.0, "formation_energy_with_spin_orbit_eV_per_atom": -2.586, "band_gap_with_spin_orbit_eV": 3.5, "dimensions_of_bonding": 2, "is_polar": false, "nearest_neighbours_Å": {"Sb–F": 1.85, "Mn–F": 2.12}, "neighbours": {"Mn": "6 F at 2.12 Å [MnF₆ octahedron]", "Sb": "6 F at 1.85 to 1.96 Å [SbF₆ octahedron, angles 83 to 98°]", "F1, F4 and F6": "1 Sb at 1.85 to 1.86 Å", "F2, F3 and F5": "1 Sb at 1.94 to 1.96 Å and 1 Mn at 2.12 Å (Sb–F–Mn 135 to 143°)"}, "shortest_distances_of_other_pairs_Å": {"Mn–Sb": 3.76}, "lowest_mixture_of_other_formulas": [{"formula": "Sb7F29", "space_group": "P2_1/c", "share_of_atoms": 0.4, "formation_energy_eV_per_atom": -2.47, "structure_is_from": "the Materials Project"}, {"formula": "SbF5", "space_group": "I4/m", "share_of_atoms": 0.333, "formation_energy_eV_per_atom": -2.413, "structure_is_by_analogy": true}, {"formula": "MnF3", "space_group": "C2/c", "share_of_atoms": 0.267, "formation_energy_eV_per_atom": -2.769, "structure_is_from": "the Materials Project"}], "energy_above_that_mixture_meV_per_atom": -61}, "measured": ["Measured at an unlisted temperature: a = 5.173 Å, b = 5.549 Å, c = 8.882 Å, α = 73.98°, β = 89.17° and γ = 62.54° (Benkič and Mazej, Zeitschrift für anorganische und allgemeine Chemie 627, 1952, 2001; COD 1535152). The relaxed volume is 7.5% smaller. In the measured cell, the relaxed fractional coordinates put every atom within 0.19 Å of its measured place.", "Measured: volume 14.37 Å³/atom (diffraction)."], "notes_on_the_results": {"notes": ["Its volume ends 7% smaller than in the measured structure from which it began. The calculation leaves out thermal and zero-point expansion.", "Through its 6 F, Mn shares corners with 6 Sb. Through its 6 F, Sb shares corners with 3 Mn.", "The strongest bonds, judged by their lengths, form layers, and the shortest contact between those is F–F at 2.81 Å.", "The relaxed crystal is itself among the listed phases, one from the Materials Project, and the Materials Project or the COD lists a sample in its space group.", "Occupations of the d shells' natural orbitals, out of 1 for each spin, with U = 1.7 eV on Mn: Mn, majority 1.00 × 3, 0.99 × 2 and minority 0.06 × 2, 0.02 × 3."]}, "run_times": {"relaxation_and_ground_state": ["r²SCAN+U+rVV10 single point, 13 runs (spin-polarised): from 6 s (15 atoms, 48 k-points) to 10 s (30 atoms, 32 k-points, light settings) on 16 vCPUs, summing to 1.8 min.", "r²SCAN+U+rVV10 relaxation, 5 runs (spin-polarised): from 8 s (15 atoms, 48 k-points, 2 steps) to 29 s (30 atoms, 120 k-points, 2 steps) on 16 vCPUs (AMD EPYC), summing to 97 s.", "r²SCAN+U+rVV10 single point with band energies, 3 runs (30 atoms, spin-polarised): from 14 s (16 k-points, bands at 14 k-points) to 51 s (120 k-points, bands at 120 k-points) on 16 vCPUs (AMD EPYC), summing to 1.7 min.", "r²SCAN+U+rVV10+SOC single point with band energies (30 atoms, 16 k-points, bands at 14 k-points): 3.3 min on 16 vCPUs (AMD EPYC).", "Together these used 2.2 vCPU-hours."]}}